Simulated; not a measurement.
{"material": "amorphous Al₀.₅Ca₀.₅O₀.₉₁N₀.₂₃ on Si₃Ge", "family": "amorphous insulators on silicon, germanium and other cubic channels", "design": {"channel": "Si3Ge", "host": "Ca", "guest": "Al", "share": 0.5, "nitrogen": 0.2}, "what": "one periodic stack of amorphous Al₀.₅Ca₀.₅O₀.₉₁N₀.₂₃ and Si₃Ge(001), with two interfaces", "formula": "Al32Ca32Ge24N18O69Si64", "method": "A stack is periodic, with two abrupt interfaces on Si₃Ge(001), and has no native oxide, interlayer, hydrogen or fixed charge. The insulator has just enough extra anions to take the electrons of the faces' cut bonds. The channel is an unstrained, ordered cell of eight atoms, and not a random alloy. The insulator was melted and quenched between the faces by the learned potential PET-MAD, with every mass set to 25 u, under restraints that keep the channel whole, its back bonds free of anions, the anions apart and the film unpolarised. Then r²SCAN relaxed it for up to about eight steps at one k-point, with the channel's inner planes held, and lined up the two sides by the potentials at their atoms. The insulator's edges are medians over 6 cells of the glass alone, which PET-MAD quenched and r²SCAN relaxed. They are from PBE0 with 1/ε∞ of exact exchange, in one snapshot of PET-MAD's zero-point and 300 K vibrations. The channel's edges are HSE06's at r²SCAN's lattice, with the valence edge raised as spin–orbit coupling raises r²SCAN's. The code is our DFT code, but for the channel's lattice and spin–orbit shift and the glass's ε∞, which are VASP's.", "check_against_measurements": {"summary": "This method failed its check, against internal photoemission from one group on 12 channels and photoemission from seven groups on silicon. Between channels, a change in the insulator's conduction edge over the channel's valence edge was 0.68 eV off (root mean square), where 0.5 was allowed and predicting no change gives 0.70. A change of insulator was 0.69 eV off for electrons, against 0.64, and 0.87 for holes, against 0.92. Without silica, both were about twice as far off as predicting no change. Against internal photoemission, the conduction edges of insulators other than silica lay 0.5 eV too low on silicon, on average, and 0.5 eV too high on germanium. Barriers for holes were 0.7 eV too high on average, and Al₂O₃'s and HfO₂'s on silicon 0.9 to 2.3 eV too high. Nine of the alloy channels weren't compared, SiGe among them. The channel's gap, which the barrier for electrons subtracts, is unchecked, as are the density, the permittivity and the bonds.", "properties": {}}, "caveats": ["The potential feels no long-range field, and it sets where the ions near the interface end up, and so the interface's dipole. Melting eight pairs again in r²SCAN moved their mean barriers by up to 0.7 eV, and the standard errors leave that out.", "A stack has a gap if r²SCAN gives it over 0.3 eV at its one k-point. The others are averaged in, and the mean is unsound if they are the majority.", "By our own rule, a cell is partly crystallised if its cations' strongest Bragg peak is over half a perfect crystal's. Glassy ones have 0.15 to 0.4 of it, and some lie between.", "The hybrid's gaps of these glasses can miss those of real films by about 2 eV either way. Silica's is 9.9 eV against a measured 8.9 (Afanas'ev and Stesmans, 2000)."], "against_photoemission": "This very pair wasn't compared. In the check's Al₂O₃ on Si, the insulator's conduction edge over the channel's valence edge is 1.37 eV below the median of 4 series of measurements (whose values span 0.6 eV), and the barrier for holes is 1.87 eV above the median of 6 series of measurements (whose values span 1.0 eV). In the check's Al₂Hf₂O₇ on Si, the insulator's conduction edge over the channel's valence edge is 0.76 eV below one group's measured value, and the barrier for holes is 1.77 eV above one group's measured value. In the check's AlLaO₃ on Si, the insulator's conduction edge over the channel's valence edge is within 0.1 eV of one group's measured value, and the barrier for holes is 0.36 eV above what follows from that group's gap of the insulator. Nitrogen moves the valence edge, and this design may miss by another amount.", "this_stack": {"electron_barrier_ev": 2.183, "hole_barrier_ev": 1.217, "r2scan_gap_at_one_k_point_ev": 0.048}, "mean_of_all_stacks": {"electron_barrier_ev": 1.455, "hole_barrier_ev": 1.947, "percent_with_a_gap": 70.0}, "partly_crystallised": false, "strongest_bragg_peak_of_the_cations": 0.153, "mean_atom_of_the_channel_faces": {"bonds_to_insulator_anions": 1.812, "bonds_to_insulator_cations": 0.125, "bonds_along_the_face": 0.125, "share_with_under_four_bonds": 0.062}, "largest_force_left_ev_angstrom": 0.051, "quench_ps": 13.8, "structure_from_learned_potential": {"lattice_angstrom": [[10.99, 0.0, 0.0], [0.0, 10.99, 0.0], [0.0, 0.0, 33.092]], "sites_fractional": [["Si", 0.9996, 0.9978, 0.4129], ["Si", 0.2632, 0.2903, 0.4236], ["Si", 0.9548, 0.4612, 0.4122], ["Si", 0.2759, 0.7646, 0.4087], ["Si", 0.4563, 0.9926, 0.4188], ["Si", 0.8072, 0.2955, 0.4162], ["Si", 0.4892, 0.4829, 0.4227], ["Si", 0.797, 0.7942, 0.4244], ["Ge", 0.1234, 0.3794, 0.376], ["Si", 0.3639, 0.1392, 0.3772], ["Ge", 0.127, 0.8749, 0.3707], ["Si", 0.3943, 0.6234, 0.3743], ["Ge", 0.6313, 0.3741, 0.379], ["Si", 0.8833, 0.1346, 0.3738], ["Ge", 0.6274, 0.8858, 0.3829], ["Si", 0.8728, 0.6338, 0.3762], ["Si", 0.0055, 0.2526, 0.3316], ["Ge", 0.2533, 0.0076, 0.3316], ["Si", 0.999, 0.7478, 0.3318], ["Ge", 0.255, 0.5053, 0.3332], ["Si", 0.5019, 0.2513, 0.3348], ["Ge", 0.7511, 0.0057, 0.3346], ["Si", 0.5111, 0.7554, 0.3343], ["Ge", 0.7478, 0.5043, 0.3334], ["Si", 0.1236, 0.1264, 0.2906], ["Si", 0.3764, 0.3736, 0.2906], ["Si", 0.1236, 0.6264, 0.2906], ["Si", 0.3764, 0.8736, 0.2906], ["Si", 0.6236, 0.1264, 0.2906], ["Si", 0.8764, 0.3736, 0.2906], ["Si", 0.6236, 0.6264, 0.2906], ["Si", 0.8764, 0.8736, 0.2906], ["Si", 0.9986, 0.0014, 0.25], ["Si", 0.2514, 0.2486, 0.25], ["Si", 0.9986, 0.5014, 0.25], ["Si", 0.2514, 0.7486, 0.25], ["Si", 0.4986, 0.0014, 0.25], ["Si", 0.7514, 0.2486, 0.25], ["Si", 0.4986, 0.5014, 0.25], ["Si", 0.7514, 0.7486, 0.25], ["Ge", 0.1236, 0.3736, 0.2085], ["Si", 0.3764, 0.1264, 0.2085], ["Ge", 0.1236, 0.8736, 0.2085], ["Si", 0.3764, 0.6264, 0.2085], ["Ge", 0.6236, 0.3736, 0.2085], ["Si", 0.8764, 0.1264, 0.2085], ["Ge", 0.6236, 0.8736, 0.2085], ["Si", 0.8764, 0.6264, 0.2085], ["Si", 0.9986, 0.2486, 0.1661], ["Ge", 0.2514, 0.0014, 0.1661], ["Si", 0.9986, 0.7486, 0.1661], ["Ge", 0.2514, 0.5014, 0.1661], ["Si", 0.4986, 0.2486, 0.1661], ["Ge", 0.7514, 0.0014, 0.1661], ["Si", 0.4986, 0.7486, 0.1661], ["Ge", 0.7514, 0.5014, 0.1661], ["Si", 0.1236, 0.1264, 0.1245], ["Si", 0.3764, 0.3736, 0.1245], ["Si", 0.1236, 0.6264, 0.1245], ["Si", 0.3764, 0.8736, 0.1245], ["Si", 0.6236, 0.1264, 0.1245], ["Si", 0.8764, 0.3736, 0.1245], ["Si", 0.6236, 0.6264, 0.1245], ["Si", 0.8764, 0.8736, 0.1245], ["Si", 0.0003, 0.0004, 0.0812], ["Si", 0.253, 0.2485, 0.0833], ["Si", 0.0009, 0.5, 0.0856], ["Si", 0.2471, 0.7554, 0.083], ["Si", 0.5044, 0.9992, 0.0834], ["Si", 0.7555, 0.2436, 0.084], ["Si", 0.5005, 0.4992, 0.0838], ["Si", 0.7523, 0.749, 0.0832], ["Ge", 0.1221, 0.3744, 0.0441], ["Si", 0.386, 0.13, 0.0421], ["Ge", 0.1178, 0.8707, 0.0357], ["Si", 0.3794, 0.6319, 0.0453], ["Ge", 0.6273, 0.3676, 0.0433], ["Si", 0.8722, 0.1201, 0.0395], ["Ge", 0.6398, 0.8827, 0.0408], ["Si", 0.8897, 0.6313, 0.044], ["Si", 0.9918, 0.2572, 0.0009], ["Ge", 0.2831, 0.9851, 0.998], ["Si", 0.0102, 0.7232, 0.992], ["Ge", 0.2273, 0.5331, 0.005], ["Si", 0.5344, 0.2259, 0.9983], ["Ge", 0.7465, 0.0113, 0.9873], ["Si", 0.4978, 0.7618, 0.0046], ["Ge", 0.783, 0.4781, 0.0057], ["Al", 0.0968, 0.657, 0.5562], ["Al", 0.9718, 0.6375, 0.71], ["O", 0.383, 0.4934, 0.7543], ["Al", 0.8172, 0.6964, 0.8317], ["N", 0.43, 0.5247, 0.8692], ["Ca", 0.5437, 0.2312, 0.6562], ["Ca", 0.6241, 0.9763, 0.5013], ["O", 0.1591, 0.4463, 0.8104], ["Al", 0.6192, 0.7383, 0.5725], ["Al", 0.4863, 0.9251, 0.5832], ["Al", 0.2796, 0.3893, 0.7807], ["O", 0.7443, 0.6094, 0.8705], ["N", 0.5165, 0.829, 0.5384], ["O", 0.2456, 0.3307, 0.8906], ["O", 0.7715, 0.9286, 0.7645], ["O", 0.8136, 0.9329, 0.5315], ["N", 0.004, 0.5143, 0.5655], ["N", 0.4765, 0.3241, 0.5881], ["Al", 0.3412, 0.2142, 0.595], ["Ca", 0.4126, 0.4769, 0.6354], ["Ca", 0.0618, 0.3065, 0.8519], ["Ca", 0.3361, 0.9995, 0.6707], ["Ca", 0.4962, 0.695, 0.7641], ["Ca", 0.5649, 0.9868, 0.737], ["O", 0.8171, 0.0358, 0.6679], ["N", 0.798, 0.2992, 0.4653], ["Ca", 0.4545, 0.4955, 0.5358], ["Al", 0.0476, 0.031, 0.8221], ["O", 0.5533, 0.0374, 0.6711], ["Ca", 0.231, 0.0257, 0.8842], ["Al", 0.4344, 0.8745, 0.8317], ["Al", 0.5339, 0.1226, 0.8496], ["O", 0.975, 0.2774, 0.6589], ["Ca", 0.0706, 0.3754, 0.5126], ["Al", 0.7567, 0.7767, 0.7428], ["N", 0.7553, 0.6628, 0.5524], ["Ca", 0.2827, 0.1172, 0.782], ["O", 0.5783, 0.4989, 0.6861], ["Al", 0.7874, 0.5091, 0.7602], ["O", 0.202, 0.6861, 0.8781], ["O", 0.2166, 0.2862, 0.7432], ["Ca", 0.8713, 0.0006, 0.887], ["Al", 0.8412, 0.3972, 0.9273], ["O", 0.4511, 0.2903, 0.7128], ["Ca", 0.1845, 0.9523, 0.5857], ["Al", 0.7012, 0.9395, 0.8117], ["Al", 0.5242, 0.4193, 0.7313], ["Ca", 0.3099, 0.1204, 0.5076], ["O", 0.7782, 0.8554, 0.8494], ["O", 0.5021, 0.6297, 0.5934], ["O", 0.3071, 0.0451, 0.9483], ["O", 0.2569, 0.4481, 0.6832], ["O", 0.3615, 0.9802, 0.7383], ["O", 0.9121, 0.4316, 0.7878], ["Al", 0.2617, 0.568, 0.7195], ["O", 0.403, 0.0306, 0.8403], ["O", 0.9203, 0.7724, 0.9582], ["O", 0.3613, 0.8553, 0.6102], ["Al", 0.3763, 0.3628, 0.8616], ["O", 0.2238, 0.7034, 0.4491], ["O", 0.8011, 0.5004, 0.6241], ["O", 0.8906, 0.1875, 0.7315], ["O", 0.1551, 0.8795, 0.6707], ["O", 0.7239, 0.2974, 0.6751], ["O", 0.4914, 0.2977, 0.9562], ["Ca", 0.491, 0.5124, 0.9386], ["Al", 0.6058, 0.2107, 0.9211], ["N", 0.115, 0.6221, 0.9788], ["Ca", 0.0295, 0.6975, 0.4564], ["Ca", 0.0471, 0.2008, 0.6017], ["O", 0.5571, 0.7085, 0.9631], ["O", 0.3719, 0.3033, 0.8118], ["O", 0.0396, 0.6566, 0.6624], ["O", 0.293, 0.6443, 0.6344], ["Al", 0.3525, 0.6728, 0.8604], ["N", 0.2935, 0.2003, 0.649], ["O", 0.5371, 0.5199, 0.4671], ["O", 0.8878, 0.3578, 0.9826], ["O", 0.3769, 0.3868, 0.4269], ["Ca", 0.0168, 0.3543, 0.7267], ["N", 0.6245, 0.1246, 0.9749], ["Ca", 0.9399, 0.9853, 0.7299], ["N", 0.1053, 0.5927, 0.7429], ["Ca", 0.2707, 0.2619, 0.9516], ["O", 0.1599, 0.1385, 0.8352], ["O", 0.9136, 0.1201, 0.8317], ["O", 0.2181, 0.2743, 0.4693], ["O", 0.4719, 0.0475, 0.4632], ["Al", 0.8343, 0.0541, 0.5682], ["O", 0.7471, 0.513, 0.9539], ["N", 0.6299, 0.8576, 0.6145], ["O", 0.5614, 0.8676, 0.8015], ["O", 0.9983, 0.7513, 0.52], ["Al", 0.8301, 0.5225, 0.5715], ["N", 0.9122, 0.8897, 0.4361], ["O", 0.7344, 0.2966, 0.9094], ["O", 0.3492, 0.7007, 0.7137], ["O", 0.1, 0.7694, 0.597], ["Ca", 0.331, 0.8011, 0.5007], ["O", 0.981, 0.4981, 0.4599], ["Ca", 0.0091, 0.4762, 0.6346], ["O", 0.6442, 0.0967, 0.8117], ["O", 0.303, 0.4674, 0.9629], ["O", 0.7763, 0.7303, 0.4696], ["Al", 0.2947, 0.2936, 0.6948], ["O", 0.3441, 0.7546, 0.8111], ["O", 0.6041, 0.0655, 0.8945], ["Al", 0.8476, 0.1977, 0.6795], ["Al", 0.0421, 0.549, 0.7942], ["Al", 0.7411, 0.4596, 0.6715], ["Al", 0.352, 0.7016, 0.5875], ["Ca", 0.148, 0.5207, 0.9136], ["Al", 0.0813, 0.7653, 0.8556], ["Ca", 0.2178, 0.8332, 0.7456], ["O", 0.6482, 0.1739, 0.5243], ["Ca", 0.9341, 0.8454, 0.6384], ["Ca", 0.7452, 0.5174, 0.4824], ["N", 0.9831, 0.6684, 0.8275], ["N", 0.0588, 0.9229, 0.8655], ["Ca", 0.751, 0.7062, 0.928], ["Ca", 0.0152, 0.983, 0.5029], ["O", 0.9746, 0.4179, 0.9025], ["N", 0.8548, 0.5132, 0.7092], ["O", 0.6482, 0.4148, 0.7673], ["N", 0.7405, 0.6566, 0.7825], ["O", 0.763, 0.4082, 0.54], ["Al", 0.8369, 0.7714, 0.5224], ["O", 0.7012, 0.1078, 0.5983], ["O", 0.3694, 0.8711, 0.4264], ["Ca", 0.6237, 0.4831, 0.8404], ["O", 0.2072, 0.9543, 0.5212], ["N", 0.4362, 0.0815, 0.5747], ["Ca", 0.512, 0.7359, 0.6632], ["O", 0.4324, 0.8077, 0.8806], ["Ca", 0.7983, 0.2271, 0.7889], ["O", 0.0788, 0.0671, 0.4459], ["O", 0.5095, 0.266, 0.8748], ["O", 0.0932, 0.9807, 0.7739], ["O", 0.0776, 0.2004, 0.9675], ["Ca", 0.4961, 0.9285, 0.9303], ["Al", 0.6776, 0.9964, 0.6402], ["Al", 0.168, 0.738, 0.6453], ["N", 0.2671, 0.6398, 0.5447], ["Al", 0.7785, 0.2642, 0.5175], ["O", 0.9698, 0.0095, 0.5942], ["O", 0.8937, 0.7806, 0.7135], ["O", 0.6161, 0.7903, 0.7175], ["Al", 0.566, 0.1875, 0.569], ["O", 0.2102, 0.2233, 0.5622], ["O", 0.3983, 0.8654, 0.9897], ["O", 0.9, 0.1817, 0.5419]]}, "structure_after_r2scan": {"lattice_angstrom": [[10.99, 0.0, 0.0], [0.0, 10.99, 0.0], [0.0, 0.0, 33.092]], "sites_fractional": [["Si", 0.9939, 0.992, 0.416], ["Si", 0.262, 0.2882, 0.4227], ["Si", 0.9509, 0.4591, 0.4144], ["Si", 0.2674, 0.7559, 0.4077], ["Si", 0.4422, 0.9863, 0.419], ["Si", 0.8046, 0.2923, 0.4179], ["Si", 0.4899, 0.4766, 0.4213], ["Si", 0.7865, 0.7869, 0.424], ["Ge", 0.1187, 0.3784, 0.3763], ["Si", 0.3606, 0.1359, 0.3764], ["Ge", 0.1226, 0.8741, 0.3703], ["Si", 0.3924, 0.6199, 0.3728], ["Ge", 0.6301, 0.3702, 0.3757], ["Si", 0.8802, 0.1313, 0.374], ["Ge", 0.6206, 0.8839, 0.3833], ["Si", 0.8703, 0.6303, 0.3768], ["Si", 0.0027, 0.2504, 0.332], ["Ge", 0.2509, 0.0056, 0.3313], ["Si", 0.9953, 0.7455, 0.3322], ["Ge", 0.2524, 0.502, 0.3333], ["Si", 0.4983, 0.2473, 0.3342], ["Ge", 0.7485, 0.0026, 0.3351], ["Si", 0.5086, 0.7541, 0.3341], ["Ge", 0.7495, 0.5035, 0.3327], ["Si", 0.1236, 0.1264, 0.2906], ["Si", 0.3764, 0.3736, 0.2906], ["Si", 0.1236, 0.6264, 0.2906], ["Si", 0.3764, 0.8736, 0.2906], ["Si", 0.6236, 0.1264, 0.2906], ["Si", 0.8764, 0.3736, 0.2906], ["Si", 0.6236, 0.6264, 0.2906], ["Si", 0.8764, 0.8736, 0.2906], ["Si", 0.9986, 0.0014, 0.25], ["Si", 0.2514, 0.2486, 0.25], ["Si", 0.9986, 0.5014, 0.25], ["Si", 0.2514, 0.7486, 0.25], ["Si", 0.4986, 0.0014, 0.25], ["Si", 0.7514, 0.2486, 0.25], ["Si", 0.4986, 0.5014, 0.25], ["Si", 0.7514, 0.7486, 0.25], ["Ge", 0.1236, 0.3736, 0.2085], ["Si", 0.3764, 0.1264, 0.2085], ["Ge", 0.1236, 0.8736, 0.2085], ["Si", 0.3764, 0.6264, 0.2085], ["Ge", 0.6236, 0.3736, 0.2085], ["Si", 0.8764, 0.1264, 0.2085], ["Ge", 0.6236, 0.8736, 0.2085], ["Si", 0.8764, 0.6264, 0.2085], ["Si", 0.9986, 0.2486, 0.1661], ["Ge", 0.2514, 0.0014, 0.1661], ["Si", 0.9986, 0.7486, 0.1661], ["Ge", 0.2514, 0.5014, 0.1661], ["Si", 0.4986, 0.2486, 0.1661], ["Ge", 0.7514, 0.0014, 0.1661], ["Si", 0.4986, 0.7486, 0.1661], ["Ge", 0.7514, 0.5014, 0.1661], ["Si", 0.1236, 0.1264, 0.1245], ["Si", 0.3764, 0.3736, 0.1245], ["Si", 0.1236, 0.6264, 0.1245], ["Si", 0.3764, 0.8736, 0.1245], ["Si", 0.6236, 0.1264, 0.1245], ["Si", 0.8764, 0.3736, 0.1245], ["Si", 0.6236, 0.6264, 0.1245], ["Si", 0.8764, 0.8736, 0.1245], ["Si", 0.9983, 0.9993, 0.0812], ["Si", 0.2515, 0.2483, 0.0833], ["Si", 0.0006, 0.4991, 0.0854], ["Si", 0.246, 0.7537, 0.0827], ["Si", 0.5045, 0.9971, 0.0833], ["Si", 0.7542, 0.2436, 0.0842], ["Si", 0.4991, 0.4987, 0.0841], ["Si", 0.7515, 0.7485, 0.0832], ["Ge", 0.1165, 0.3692, 0.0435], ["Si", 0.3813, 0.1262, 0.0426], ["Ge", 0.1113, 0.8652, 0.0355], ["Si", 0.3755, 0.6263, 0.045], ["Ge", 0.6195, 0.363, 0.0437], ["Si", 0.8652, 0.1148, 0.0404], ["Ge", 0.6365, 0.8786, 0.0401], ["Si", 0.8822, 0.6243, 0.0439], ["Si", 0.9817, 0.2508, 0.0007], ["Ge", 0.2765, 0.9793, 0.9996], ["Si", 0.0007, 0.7128, 0.9916], ["Ge", 0.223, 0.5276, 0.0042], ["Si", 0.5271, 0.2207, 0.9987], ["Ge", 0.7421, 0.0082, 0.986], ["Si", 0.4913, 0.7572, 0.0039], ["Ge", 0.7727, 0.4707, 0.0057], ["Al", 0.0414, 0.6473, 0.5597], ["Al", 0.9264, 0.6203, 0.7117], ["O", 0.3356, 0.4757, 0.7549], ["Al", 0.7726, 0.6806, 0.832], ["N", 0.3849, 0.5049, 0.8677], ["Ca", 0.4986, 0.209, 0.6586], ["Ca", 0.579, 0.9663, 0.5047], ["O", 0.1155, 0.428, 0.8115], ["Al", 0.5734, 0.7169, 0.5718], ["Al", 0.4378, 0.9, 0.5833], ["Al", 0.2367, 0.3686, 0.7826], ["O", 0.6991, 0.5943, 0.8708], ["N", 0.4766, 0.8108, 0.5374], ["O", 0.2174, 0.2962, 0.8926], ["O", 0.7181, 0.9075, 0.7643], ["O", 0.7675, 0.9162, 0.5321], ["N", 0.9606, 0.4983, 0.5681], ["N", 0.4472, 0.2979, 0.5911], ["Al", 0.3045, 0.195, 0.595], ["Ca", 0.3577, 0.4463, 0.6357], ["Ca", 0.015, 0.2912, 0.8514], ["Ca", 0.2903, 0.9799, 0.6727], ["Ca", 0.4401, 0.6815, 0.7634], ["Ca", 0.5179, 0.9655, 0.7376], ["O", 0.7722, 0.0138, 0.6677], ["N", 0.7731, 0.2852, 0.4657], ["Ca", 0.5166, 0.4479, 0.5456], ["Al", 0.0048, 0.0141, 0.8231], ["O", 0.5079, 0.0132, 0.6716], ["Ca", 0.1796, 0.0404, 0.889], ["Al", 0.3846, 0.8562, 0.8332], ["Al", 0.4953, 0.1046, 0.8519], ["O", 0.9306, 0.2548, 0.6573], ["Ca", 0.1193, 0.4126, 0.5221], ["Al", 0.7077, 0.7554, 0.743], ["N", 0.7073, 0.6391, 0.5499], ["Ca", 0.241, 0.097, 0.7834], ["O", 0.5306, 0.4788, 0.6861], ["Al", 0.7438, 0.49, 0.7601], ["O", 0.157, 0.6661, 0.8787], ["O", 0.1726, 0.265, 0.7448], ["Ca", 0.8201, 0.9942, 0.8854], ["Al", 0.8189, 0.3803, 0.928], ["O", 0.4047, 0.2725, 0.7141], ["Ca", 0.1419, 0.9317, 0.5869], ["Al", 0.6507, 0.9186, 0.812], ["Al", 0.4771, 0.4023, 0.732], ["Ca", 0.2629, 0.104, 0.5053], ["O", 0.7328, 0.8391, 0.8491], ["O", 0.4565, 0.6025, 0.5906], ["O", 0.2887, 0.034, 0.9489], ["O", 0.2034, 0.4259, 0.6848], ["O", 0.3155, 0.9579, 0.7396], ["O", 0.8672, 0.416, 0.7887], ["Al", 0.2103, 0.5469, 0.7207], ["O", 0.3614, 0.0123, 0.846], ["O", 0.9078, 0.7534, 0.9574], ["O", 0.3126, 0.8231, 0.6069], ["Al", 0.3425, 0.3401, 0.8625], ["O", 0.2076, 0.6929, 0.4462], ["O", 0.7492, 0.4822, 0.6238], ["O", 0.8429, 0.17, 0.7314], ["O", 0.1145, 0.8617, 0.6704], ["O", 0.6808, 0.2772, 0.6741], ["O", 0.4804, 0.2891, 0.9564], ["Ca", 0.4744, 0.5069, 0.9352], ["Al", 0.5856, 0.1963, 0.9213], ["N", 0.1076, 0.6132, 0.9785], ["Ca", 0.0168, 0.6956, 0.4629], ["Ca", 0.9986, 0.1971, 0.5961], ["O", 0.5437, 0.7052, 0.9611], ["O", 0.3325, 0.2821, 0.8125], ["O", 0.9998, 0.6387, 0.6651], ["O", 0.2436, 0.613, 0.6316], ["Al", 0.3058, 0.6519, 0.8598], ["N", 0.2584, 0.1844, 0.6492], ["O", 0.5434, 0.5052, 0.4649], ["O", 0.875, 0.3491, 0.9826], ["O", 0.3756, 0.3838, 0.4213], ["Ca", 0.9723, 0.3335, 0.7287], ["N", 0.6171, 0.1193, 0.9756], ["Ca", 0.8887, 0.9688, 0.7341], ["N", 0.0575, 0.5749, 0.7449], ["Ca", 0.2614, 0.2512, 0.9552], ["O", 0.1142, 0.1263, 0.8338], ["O", 0.8691, 0.1032, 0.8296], ["O", 0.2195, 0.2769, 0.4685], ["O", 0.442, 0.0434, 0.4633], ["Al", 0.7926, 0.0323, 0.57], ["O", 0.7279, 0.4983, 0.9539], ["N", 0.5799, 0.8332, 0.6142], ["O", 0.5099, 0.8489, 0.8017], ["O", 0.9511, 0.7403, 0.5237], ["Al", 0.7908, 0.5063, 0.5727], ["N", 0.9017, 0.8825, 0.4352], ["O", 0.7201, 0.2727, 0.9092], ["O", 0.2945, 0.6798, 0.7114], ["O", 0.0523, 0.754, 0.6001], ["Ca", 0.293, 0.7816, 0.5025], ["O", 0.9723, 0.4969, 0.4617], ["Ca", 0.9596, 0.459, 0.6385], ["O", 0.5978, 0.0757, 0.812], ["O", 0.2928, 0.4576, 0.9617], ["O", 0.7574, 0.7219, 0.4681], ["Al", 0.2485, 0.2733, 0.6961], ["O", 0.2922, 0.7396, 0.8111], ["O", 0.5761, 0.0494, 0.8954], ["Al", 0.8043, 0.177, 0.679], ["Al", 0.9982, 0.5328, 0.7964], ["Al", 0.6935, 0.4394, 0.6718], ["Al", 0.302, 0.6669, 0.5848], ["Ca", 0.1282, 0.4961, 0.9142], ["Al", 0.0374, 0.7529, 0.8587], ["Ca", 0.1674, 0.8123, 0.7481], ["O", 0.6052, 0.1666, 0.5249], ["Ca", 0.9052, 0.8398, 0.644], ["Ca", 0.7465, 0.5061, 0.4822], ["N", 0.9395, 0.6566, 0.8287], ["N", 0.0168, 0.9125, 0.8677], ["Ca", 0.7367, 0.6914, 0.9276], ["Ca", 0.9716, 0.977, 0.5058], ["O", 0.9487, 0.4088, 0.9021], ["N", 0.8105, 0.4941, 0.7087], ["O", 0.6042, 0.3964, 0.7665], ["N", 0.6948, 0.6363, 0.783], ["O", 0.7178, 0.3918, 0.5407], ["Al", 0.7912, 0.7565, 0.5231], ["O", 0.6564, 0.0781, 0.5981], ["O", 0.3594, 0.8622, 0.425], ["Ca", 0.5782, 0.4801, 0.8358], ["O", 0.1631, 0.9339, 0.5215], ["N", 0.3926, 0.058, 0.5735], ["Ca", 0.4673, 0.7051, 0.6628], ["O", 0.3928, 0.7793, 0.8799], ["Ca", 0.7477, 0.2106, 0.7894], ["O", 0.0659, 0.0603, 0.4509], ["O", 0.4814, 0.2509, 0.8755], ["O", 0.0479, 0.961, 0.7749], ["O", 0.0636, 0.1954, 0.9658], ["Ca", 0.458, 0.9065, 0.9263], ["Al", 0.6313, 0.9702, 0.641], ["Al", 0.1291, 0.7163, 0.6468], ["N", 0.2035, 0.6211, 0.5422], ["Al", 0.7419, 0.2476, 0.5177], ["O", 0.9319, 0.995, 0.5942], ["O", 0.8474, 0.763, 0.7147], ["O", 0.5675, 0.7669, 0.7172], ["Al", 0.5275, 0.1605, 0.5709], ["O", 0.1782, 0.2239, 0.5611], ["O", 0.3895, 0.8597, 0.9903], ["O", 0.8537, 0.1576, 0.5424]]}, "definitions": "The barrier for holes is the channel's valence edge less the insulator's, and that for electrons is the insulator's conduction edge less the channel's. By our own rule, the glass's valence edge passes over one filled level for every 20 anions, which in oxides usually puts it 0.2 to 0.7 eV under the highest, and with nitrogen can put it further. Its conduction edge passes over up to as many empty levels that are spread over fewer than ten atoms.", "run_times": ["r²SCAN and HSE06 on the channel's crystal in our DFT code (8 atoms): 120 s on 16 vCPUs (Intel Xeon).", "melt, quench and vibrations of the glass with PET-MAD, 6 runs (124 atoms): 1,852 to 2,808 s each on 4 vCPUs (AMD EPYC).", "r²SCAN relaxation of the glass in our DFT code, 6 runs (124 atoms): 106 to 461 s each on 16 vCPUs (AMD EPYC, Intel Xeon).", "levels of the glass in our DFT code, once with HSE06 and twice with dielectric-dependent PBE0, 6 runs (124 atoms): 264 to 520 s each on 16 vCPUs (AMD EPYC).", "melt and quench of the insulator on the channel with PET-MAD, 10 runs (239 atoms): 692 to 1,251 s each on 16 vCPUs (AMD EPYC, Intel Xeon).", "r²SCAN relaxation of the stack in our DFT code, 10 runs (239 atoms): 143 to 732 s each on 16 vCPUs (AMD EPYC, Intel Xeon)."]}